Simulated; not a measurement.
{"formula": "ScZr3N", "space_group": "Pm-3m", "property": "surface energy and work function", "of": {"face": "(1 1 0)", "termination": "half a plane of ScZrN, with 2 Zr at 1.61 Å beneath it as cut"}, "method": {"name": "r²SCAN on a slab", "program": "dft", "known_error": "In our r²SCAN tests, work functions were 0.2 eV too low on average and up to 0.7 (37 faces of 16 crystals), and five elements' mean surface energies within 21% of measurement; compounds' are untested."}, "notes": ["The surface stress is rough: in our test on one face of a metal, it went from 0.8 to 1.9 N/m with the mesh and the thickness.", "The cut leaves half of one plane on each side, and a face that ends in a whole plane can have very different values.", "The cut breaks 20.3 Sc–Zr (3.23 Å), 20.3 Zr–Zr (3.23 Å) and 10.2 Zr–N (2.28 Å) bonds per nm², for the two new faces together.", "The slab is bare and stoichiometric. A learned potential (PET-OMat) chose its cut and starting positions, from which r²SCAN relaxed it. A reconstruction may have been missed, and no other thickness was tried."], "caution": "Some of these results are doubtful; see the notes after them.", "values": {"surface_energy_J_per_m2": 1.93, "work_function_eV": 3.3, "tensile_surface_stress_averaged_over_directions_N_per_m": 0.5, "outer_atoms_move_out_from_slab_middle_A": {"Sc": -0.12, "Zr": 0.01, "N": -0.95}}, "structure": {"cell": {"a": 4.567}, "sites": [["Sc", "1a", 0, 0, 0], ["Zr", "3c", 0, 0.5, 0.5], ["N", "1b", 0.5, 0.5, 0.5]], "relaxed_in": "r²SCAN", "starting_structure": "a calculated one from the Alexandria database", "slab": {"atoms": 50, "thickness_A": 16.1, "surface_cell": {"a": 6.46, "b": 9.13, "gamma": 90.0}}}, "ground_state": {"method": "r²SCAN", "program": "dft", "energy_above_hull_meV_per_atom": 105, "magnetic_order": "none"}, "notes_on_the_results": {"notes": ["Relaxing forms new Sc–N bonds of 2.46 Å.", "It moves N atoms by up to 1.3 Å, so the values are of a face that has rearranged, and may no longer end as it was cut.", "Another cut of this face gives 2.05 J/m², as the mean of its two sides.", "Another cut of this face gives 1.94 J/m²."]}, "run_times": {"this_property": ["The learned potential PET-OMat, first guess at the structure, which DFT may not use (5 atoms): 10 s on 4 vCPUs (AMD EPYC).", "The learned potential PET-OMat, screening and relaxations of candidate slabs, 3 runs (at most 112 atoms): from 36 s (1 face) to 2.6 min (7 faces) on 16 vCPUs, summing to 3.9 min.", "r²SCAN relaxation in a fixed cell (15 atoms, 64 k-points, cell with vacuum, 5 steps): 28 s on 4 vCPUs (Intel Xeon 6975P-C).", "r²SCAN relaxation in a fixed cell (60 atoms, 24 k-points, cell with vacuum, 8 steps): 8 s on one H100 GPU.", "r²SCAN single point, 3 runs: from 20 s (5 atoms, 2,160 k-points) to 1.8 min (10 atoms, 1,125 k-points) on 4 vCPUs, summing to 2.9 min.", "r²SCAN single point (60 atoms, 45 k-points, cell with vacuum): 2.5 min on 16 vCPUs (Intel Xeon).", "r²SCAN relaxation in a fixed cell, 4 runs (cell with vacuum): from 31 s (30 atoms, 36 k-points, 6 steps) to 2.1 min (50 atoms, 24 k-points, 7 steps) on 16 vCPUs (AMD EPYC), summing to 4.6 min.", "r²SCAN single point, 5 runs: from 21 s (10 atoms, 1,134 k-points) to 1.7 min (50 atoms, 54 k-points, cell with vacuum) on 16 vCPUs (AMD EPYC), summing to 4.5 min.", "r²SCAN single point, 2 runs (5 atoms): 26 s (2,025 k-points) and 29 s (2,268 k-points) on 4 vCPUs (AMD EPYC).", "Together these used 4.4 vCPU-hours and 8 s of an H100.", "These runs were for 6 cuts of its faces together."]}}